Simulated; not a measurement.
{"formula": "PdSeO4", "space_group": "C2/c", "property": "point defect", "of": {"defect": "Pd vacancy"}, "method": {"name": "r²SCAN supercell at one k-point, searched from several starting structures in PBEsol, corrected for its size, and set against HSE06's band edges", "program": "VASP 6.6.1, with our DFT code for the band edges and the permittivity, and pydefect 0.10.1 for the correction", "known_error": "This sort of defect wasn't checked systematically, but donors' levels deeper than 0.1 eV were 0.4 eV from measured ones on average, and anion vacancies' 0.6 eV, and localised holes were up to 0.8 eV too deep; formation energies were 0.5 eV off for Schottky and Frenkel pairs, nearly all in halides, and a like calculation of neutral oxygen vacancies was 0.8 eV off."}, "notes": ["Charges from +2 to −2 were calculated, in a supercell of 48 atoms whose images lie 9.9 Å apart. There, at one mean-value k-point, away from Γ, VASP relaxed 23 defect structures with PBEsol, and then, with r²SCAN, the best at each charge that the defect held. A relaxation stops, often at its first step in the second functional, once it is predicted to gain under 4 meV more in the first or 8 meV in the second, and that gain is counted. One that runs out of steps may have up to 50 meV left. The size correction (after Kumagai and Oba) uses a static permittivity of 4.9 to 6.6 by axis.", "At a charge of 0 or above, the vacancy's holes can bond the anions around it in many ways. So further starting structures brought those anions together, or moved one towards the empty site. The most promising new structures, if any, were also relaxed in r²SCAN, and count where it finds them clearly lower. A still lower one isn't ruled out.", "The remaining notes are on the crystal's structure and ground state.", "In our tests on compounds of Rh, Ir, Pd, Pt or Au with oxygen or a halogen, the gap in r²SCAN was typically 30 to 50% narrower than HSE06's, which may itself be too wide."], "caution": "Some of these results are doubtful; see the notes after them.", "values": {"host_band_gap_eV": 3.3, "stable_charges": [0, -1, -2], "further_charges_may_be_stable": true, "transition_levels": [{"charges": "0/-1", "above_valence_band_eV": null, "below_conduction_band_eV": null}, {"charges": "-1/-2", "above_valence_band_eV": 2.08, "below_conduction_band_eV": 1.22, "kind": "hole localised at the defect"}], "formation_energy_with_fermi_level_at_valence_band_top_eV": {"0": null, "-1": 2.83, "-2": 4.91}, "formation_energy_with_fermi_level_in_mid_gap_eV": 1.17, "growth_for_these_energies": {"chemical_potentials_from_elements_at_0_K_eV": {"Pd": -1.06}, "in_equilibrium_with": ["the phases into which the crystal would decompose, in its place", "solid PdO₂ (structure by analogy)", "solid Pd₂O₃ from OQMD"]}, "unpaired_electrons": {"-1": 1, "-2": 0}, "capture_of_a_carrier": {"charge_before": -1, "captures": "electron", "zero_phonon_line_eV": 1.22, "relaxation_energy_eV": 0.73, "mean_phonon_energy_meV": 40, "huang_rhys_factor": 18.5, "classical_barrier_to_nonradiative_capture_eV": 0.08, "emission_peak_if_radiative_eV": null, "emission_width_at_300_K_eV": null}}, "structure": {"cell": {"a": 7.961, "b": 5.883, "c": 7.925, "beta": 96.81}, "sites": [["Pd", "4c", 0.25, 0.25, 0], ["Se", "4e", 0, 0.0712, 0.25], ["O", "8f", 0.0186, 0.2311, 0.0799], ["O", "8f", 0.1766, 0.0809, 0.7827]], "relaxed_in": "r²SCAN", "starting_structure": "a calculated one from the Materials Project"}, "ground_state": {"method": "r²SCAN", "program": "our DFT code", "energy_above_hull_meV_per_atom": 77, "magnetic_order": "none"}, "notes_on_the_results": {"notes": ["Aligned by the mean electrostatic potential, HSE06's valence-band top lies 0.95 eV below r²SCAN's, and its conduction-band bottom 0.72 eV above r²SCAN's, whose gap is 1.63 eV with the supercell's settings. Unless it is said below, a deep level stays put while those edges move, so its depth changes by that edge's shift.", "The level (0/−1) isn't given: a further hole may well be held like the one before it, but this method can't show how deeply. At the level (−1/−2) the hole is localised on a single Pd (one with 4 O neighbours). Its energy is taken from the orbital that it empties, in the distorted cell with that orbital filled, since r²SCAN would spread it out, and moves with the valence-band top from r²SCAN to HSE06. It isn't known whether the defect can turn positive.", "At a charge of −2, its 4 nearest O (at first 2.02 Å away) move by up to 0.2 Å outwards. At a charge of −1 the defect has the localised hole. 71% of its orbital is on one Pd, with 16% in all on two O nearby. The Pd's 4 bonds to O, of 2.02 Å, lengthen by between 0.00 and 0.03 Å. Farther out, two O at 3.08 Å move most, by 0.55 to 0.60 Å inwards.", "By these energies the crystal can't form from O₂ at 1000 K and 1 bar (−1.10 eV for O), so, of the growths that its competing phases allow, the one that needs the least of that gas is taken, whether or not it is the best. These energies put the crystal 77 meV per atom above its competing phases of other formulas, so it is taken as level with them, which narrows the chemical potentials' range or fixes them.", "At a charge of −1 the defect can capture an electron from the conduction-band bottom, which frees 1.22 eV. The atoms then move, by 5.5 amu^½ Å in mass-weighted distance, and give 0.73 eV to phonons, so the emission peaks at 0.49 eV. Of that relaxation, 0.05 eV is the correction for the cell's size, mostly for the ions' polarisation beyond it. The motion and its forces are only those within the cell. By the forces that set off that motion, the phonons' mean energy is 40 meV, and so the Huang–Rhys factor is 19. That makes the band 0.40 eV wide at half its height in the cold, and 0.50 eV at 300 K. The two states' parabolas cross 0.08 eV up, which is the classical barrier to capture without light. Any error in HSE06's gap passes into these energies. Stiff modes rule the phonons' mean energy, so the Huang–Rhys factor is a lower bound. By these energies so much of what the capture frees goes to phonons that it would hardly give light, so its peak and width are only for information. The electron is taken from its band's edge, though by this method it first traps itself in this crystal, by 0.44 eV, which would lower the zero-phonon line by as much. In our tests in GaN, this method's emission peaks were 0.15 to 0.9 eV too low.", "These further numbers aren't settled. A state at a charge of 0 isn't counted, since this method can't put a further, loosely held hole on the same footing as the trapped first one. If it is counted, then by r²SCAN's own states, at +2, 0, −1 and −2, without the trapped one, (0/−1) lies 0.12 eV above the valence-band top. A carrier in a wide orbital is counted from its band edge there, and moves with it from r²SCAN to HSE06. The energy of so spread a hole depends on the cell. At its one k-point, the perfect crystal's highest filled level lies 0.04 eV below the valence-band top.", "These numbers aren't settled, and are only for information. With the Fermi level at the valence-band top, the formation energy came out at 2.58 eV or less at a charge of 0. A bound isn't a run's energy, but that of the next charge with a weakly bound carrier added.", "With the Fermi level less than 0.85 eV below the conduction-band bottom its energy is below zero, so it would form until it had pushed the Fermi level back. No growth is in equilibrium with so unstable a crystal. Its own atoms' chemical potentials are on average 0.08 eV higher than those that are used, and one element's may be many times that, which would shift the formation energies, but not the levels.", "The size correction reaches 2.3 eV, so the energy at a charge of −2 is less sure. In such a compound of Pd, HSE06's gap may be too wide as well as too narrow, and the levels' depths err with it. The edges' error also passes into the formation energies of charged states, and of those with a shallow or localised carrier.", "The remaining notes are on the crystal's structure and ground state.", "Learned potentials relaxed some other structures of this formula and put them higher, and DFT didn't calculate them, so one may still be lower."]}, "run_times": {"this_property": ["Our DFT code, r²SCAN single point (12 atoms, 48 k-points): 10 s on 4 vCPUs (Intel Xeon Platinum 8488C).", "Our DFT code, HSE06 single point with band energies (12 atoms, 48 k-points, bands at 6 k-points): 73 s on 16 vCPUs (AMD EPYC).", "Our DFT code, r²SCAN single point with band energies (12 atoms, 108 k-points, bands at 4 k-points): 9 s on 4 vCPUs (AMD EPYC).", "Our DFT code, r²SCAN DFPT Γ-point phonons, permittivity and Born charges with their ground state (12 atoms, 96 k-points, further k-points of its own for the field's response): 41 s on 16 vCPUs (Intel Xeon).", "pydefect, finite-size charge corrections, 29 runs: 2 to 4 s each on 4 vCPUs, summing to 79 s.", "Its runs, timed or not, include those on the perfect crystal, and any on an element, but not those behind its hull of competing phases."]}}